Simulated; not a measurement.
{"property": "core-level binding energies and their shifts (XPS)", "surface": "bare Cu(111)", "species": "InMe2(dmp) ((3-dimethylaminopropyl)dimethylindium), adsorbed whole. Its In is bonded to 3 Cu of the surface; its N is bonded to 1 Cu of the surface. Within the adsorbate 1 In–N bond opened.", "structure_from": "r²SCAN+rVV10 in our DFT code relaxed it, after a search with a learned potential. It's the lowest structure found in which the adsorbate stays whole, but the search also met a lower product of a reaction. In that functional it lies at -1.39 eV from the clean slab and the free adsorbate.", "series": ["Core levels after adsorption of compounds of In on bare Cu(111), changing the ligands", "Core levels after adsorption of InMe2(dmp) on the metals, nitrides and oxides that meet in selective deposition, changing the surface"], "slab": "The slab was cut from the bulk crystal, with 4 atomic layers. The lowest 2 are held at the bulk's places. Here its cell has 64 Cu, In, 7 C, 18 H and N in all, on 0.88 nm², which makes 1.14 of the added species per nm².", "definition": "A binding energy is the energy that takes one electron out of that atom's core shell, with the other electrons relaxed and the nuclei held, as in the main line of an X-ray photoelectron spectrum (XPS). It counts from the Fermi level. For a shift from a gas, the clean face's work function is added. A shift is this line less the other, so that a positive one is a higher binding energy. Its initial-state part is the change in the depth of the shell's Kohn–Sham level without a hole, and its final-state part is the rest, which is negative where the hole is better screened. Satellites, multiplets and vibrations are left out.", "method": "Plane-wave PAW DFT in VASP 6.6.1, in r²SCAN, RPBE and PBEsol, all on that one structure, with a cutoff of 450 eV, real-space projectors, Gaussian smearing of 0.15 eV, a shifted 4×4 mesh, and the Coulomb kernel cut off across the vacuum. The PAW files are Cu, In_d, C, H and N_GW. Each energy is the difference of two self-consistent total energies, with and without the hole (ΔSCF). The hole is spherical and has no spin, and the rest of the core is frozen. The runs have no spin. The electron goes to the Fermi level. Our own classical correction, for a charge and its mirror image with the calculated dipole, takes out the repulsion of the hole's periodic images. Charges are Bader's, from critic2, and count the hole's own. They're only a rough guide to a shift, since a hole makes its atom's basin swell, and the border between two atoms of one element moves easily. So a species' gain of Bader electrons overstates what the hole draws from the slab, most of all where its atom is bonded to the surface. A bond here is a distance within about 0.4 Å of the sum of two covalent radii.", "scale": "The calculation gives only differences, so each functional is made to match one measured line of each element, which no shift depends on: In 3d5/2 at 443.9 eV from the Fermi level in indium (as given by the X-Ray Data Booklet); N 1s at 405.52 eV in NH3 gas (as given by Jana and Herbert, 2023); C 1s at 290.84 eV in CH4 gas (as given by Wang and Chong, 2025); Cu 2p3/2 at 932.7 eV from the Fermi level in copper (as given by the X-Ray Data Booklet).", "known_errors": "Our lab check was on faces of metals, clean and with atoms or small molecules. r²SCAN missed 19 measured shifts of the substrate's own top atoms by 0.07 eV on average, or 20% of their mean size (RPBE by 0.06 eV and PBEsol by 0.06 eV), and by 0.1 at most, and had the right sign in 15 of the 15 of 0.2 eV or more. It missed 34 binding energies by 0.20 eV on average, or 0.05% (RPBE by 0.26 eV and PBEsol by 0.27 eV), and by 0.7 at most. In a change of those from one species or surface to another it missed by 0.29 eV, or 23% of the changes' mean size. That met our own marks. It had no case like this one, with such a species on this sort of substrate, so these values' errors may be larger. The scale of In is set in a metallic crystal, and carries over to other materials less well. On such scales r²SCAN's binding energies of gases were off from measurements by -0.1 to +0.1 eV for Sn, -1.2 to -0.3 eV for Ti, -1.1 to -0.3 eV for Cr, +0.3 to +0.4 eV for Fe and +0.2 to +0.9 eV for Co (at most 0.3%), and no other element was tested. A distance between such a line and another element's has that error too, and shifts between like compounds should be surer. On the molecules by which we chose the PAW files, r²SCAN's shifts differed on average from those of all-electron PySCF, whose whole core relaxes, by 0.04 eV for In (2%; 3 molecules; 0.08 eV in the final-state part alone), 0.04 eV for N (1%; 8 molecules; 0.02 eV in the final-state part alone), 0.05 eV for C (1%; 10 molecules; 0.03 eV in the final-state part alone) and 0.09 eV for Cu (16%; 3 molecules; 0.10 eV in the final-state part alone). In tests on Al, Cu or Ru, a line moved by 0.02 eV on average and 0.07 at most with the holes twice as far apart, at the same coverage (6 holes, in PBEsol); by 0.01 eV on average and 0.02 at most with a finer k-mesh (6 holes, in PBEsol); by 0.04 eV on average and 0.14 at most with a cutoff of 600 eV and exact projectors (6 holes, in r²SCAN). At the top of a tall species the holes' distance moved one by 0.11 eV. No thicker slab of a metal was tested. No shift of a surface species from a free molecule was checked against measurements, and such a one also has the error of the face's vacuum level. The lines are for this coverage, and include the field of the species in the other cells. In three PBEsol tests outside metals, a quarter of the coverage moved a line by 0.14 to 0.37 eV, or 14 to 27% of the species' change to the vacuum level. A line also depends on its structure: bonds 0.02 Å shorter moved one molecule's Hf 4f by 0.22 eV.", "doubts_on_the_structure": ["It counts as whole, but has 1 In–N bond stretched by over 18%, and so has gone part of the way to a reaction."], "substrate": {"about": "Its own lines are of a hole in a supercell of 64 atoms of the bulk crystal, at the slab's calculated lattice. The scales' crystals have lattices of their own, so even a pure metal's line can differ a little from the one that sets its scale.", "binding_energy_eV": {"Cu 2p3/2": {"r²SCAN": 932.8, "RPBE": 932.81, "PBEsol": 932.81}}, "clean_face's_work_function_eV": {"r²SCAN": 4.85, "RPBE": 4.61, "PBEsol": 4.92}, "work_function_with_the_species_in_r²SCAN_eV": 4.04}, "lines": [{"line": "In 3d5/2", "atom": "In1", "which_is": "In in InMe2(dmp), bonded to 3 C, and to 3 Cu of the surface", "atoms_like_it_with_itself": 1, "bond_lengths_ang": {"C": [2.21, 2.24, 2.24], "surface Cu": [2.8, 2.82, 2.9]}, "height_over_the_clean_face's_outermost_heavy_atom_ang": 2.4, "binding_energy_eV": {"r²SCAN": 443.07, "RPBE": 443.1, "PBEsol": 443.1}, "shifts": [{"from": "free InMe2(dmp)'s In bonded to 3 C and N", "eV": {"r²SCAN": -1.24, "RPBE": -1.37, "PBEsol": -1.14}, "initial-state_part_in_r²SCAN_eV": 1.19, "final-state_part_in_r²SCAN_eV": -2.43}], "in_r²SCAN": {"bader_charge_without_and_with_the_hole_e": [1.02, 1.17], "species'_gain_of_bader_electrons_with_the_hole": 0.76, "correction_for_the_hole's_images_already_included_eV": -0.02}}, {"line": "N 1s", "atom": "N2", "which_is": "N in InMe2(dmp), bonded to 3 C, and to Cu of the surface", "atoms_like_it_with_itself": 1, "bond_lengths_ang": {"C": [1.47, 1.47, 1.49], "surface Cu": [2.2]}, "height_over_the_clean_face's_outermost_heavy_atom_ang": 2.4, "binding_energy_eV": {"r²SCAN": 399.54, "RPBE": 399.58, "PBEsol": 399.64}, "shifts": [{"from": "free InMe2(dmp)'s N bonded to 3 C and In", "eV": {"r²SCAN": -1.08, "RPBE": -1.24, "PBEsol": -1.07}, "initial-state_part_in_r²SCAN_eV": 1.03, "final-state_part_in_r²SCAN_eV": -2.11}], "in_r²SCAN": {"bader_charge_without_and_with_the_hole_e": [-1.1, -1.12], "species'_gain_of_bader_electrons_with_the_hole": 0.49, "correction_for_the_hole's_images_already_included_eV": -0.04}}, {"line": "C 1s", "atom": "C3", "which_is": "C in InMe2(dmp), bonded to 3 H and N", "atoms_like_it_with_itself": 2, "bond_lengths_ang": {"H": [1.09, 1.09, 1.1], "N": [1.47]}, "height_over_the_clean_face's_outermost_heavy_atom_ang": 2.8, "binding_energy_eV": {"r²SCAN": 285.28, "RPBE": 285.27, "PBEsol": 285.17}, "shifts": [{"from": "free InMe2(dmp)'s C bonded to 3 H and N", "eV": {"r²SCAN": -1.53, "RPBE": -1.7, "PBEsol": -1.54}, "initial-state_part_in_r²SCAN_eV": 0.59, "final-state_part_in_r²SCAN_eV": -2.12}], "in_r²SCAN": {"bader_charge_without_and_with_the_hole_e": [0.31, -0.82], "species'_gain_of_bader_electrons_with_the_hole": 0.47, "range_of_the_like_atoms'_initial-state_shifts_from_this_one_eV": [0.0, 0.1], "correction_for_the_hole's_images_already_included_eV": -0.05}}, {"line": "C 1s", "atom": "C4", "which_is": "C in InMe2(dmp), bonded to 3 H and In", "atoms_like_it_with_itself": 2, "bond_lengths_ang": {"H": [1.09, 1.09, 1.1], "In": [2.24]}, "height_over_the_clean_face's_outermost_heavy_atom_ang": 3.0, "binding_energy_eV": {"r²SCAN": 282.73, "RPBE": 282.79, "PBEsol": 282.81}, "shifts": [{"from": "free InMe2(dmp)'s C bonded to 3 H and In", "eV": {"r²SCAN": -1.16, "RPBE": -1.31, "PBEsol": -1.12}, "initial-state_part_in_r²SCAN_eV": 1.1, "final-state_part_in_r²SCAN_eV": -2.26}], "in_r²SCAN": {"bader_charge_without_and_with_the_hole_e": [-0.36, -1.2], "species'_gain_of_bader_electrons_with_the_hole": 0.54, "correction_for_the_hole's_images_already_included_eV": -0.05}}, {"line": "C 1s", "atom": "C5", "which_is": "C in InMe2(dmp), bonded to 2 H, N and C", "atoms_like_it_with_itself": 1, "bond_lengths_ang": {"H": [1.1, 1.1], "N": [1.49], "C": [1.52]}, "height_over_the_clean_face's_outermost_heavy_atom_ang": 3.1, "binding_energy_eV": {"r²SCAN": 285.32, "RPBE": 285.33, "PBEsol": 285.28}, "shifts": [{"from": "free InMe2(dmp)'s C bonded to 2 H, N and C", "eV": {"r²SCAN": -1.23, "RPBE": -1.39, "PBEsol": -1.23}, "initial-state_part_in_r²SCAN_eV": 0.72, "final-state_part_in_r²SCAN_eV": -1.95}], "in_r²SCAN": {"bader_charge_without_and_with_the_hole_e": [0.32, -0.77], "species'_gain_of_bader_electrons_with_the_hole": 0.49, "correction_for_the_hole's_images_already_included_eV": -0.06}}, {"line": "C 1s", "atom": "C6", "which_is": "C in InMe2(dmp), bonded to 2 H, C and In", "atoms_like_it_with_itself": 1, "bond_lengths_ang": {"H": [1.1, 1.1], "C": [1.51], "In": [2.24]}, "height_over_the_clean_face's_outermost_heavy_atom_ang": 3.1, "binding_energy_eV": {"r²SCAN": 282.95, "RPBE": 283.01, "PBEsol": 283.06}, "shifts": [{"from": "free InMe2(dmp)'s C bonded to 2 H, C and In", "eV": {"r²SCAN": -0.99, "RPBE": -1.15, "PBEsol": -0.97}, "initial-state_part_in_r²SCAN_eV": 1.12, "final-state_part_in_r²SCAN_eV": -2.11}], "in_r²SCAN": {"bader_charge_without_and_with_the_hole_e": [-0.36, -1.14], "species'_gain_of_bader_electrons_with_the_hole": 0.54, "correction_for_the_hole's_images_already_included_eV": -0.05}}, {"line": "C 1s", "atom": "C7", "which_is": "C in InMe2(dmp), bonded to 2 H and 2 C", "atoms_like_it_with_itself": 1, "bond_lengths_ang": {"H": [1.09, 1.12], "C": [1.51, 1.52]}, "height_over_the_clean_face's_outermost_heavy_atom_ang": 3.0, "binding_energy_eV": {"r²SCAN": 284.26, "RPBE": 284.28, "PBEsol": 284.25}, "shifts": [{"from": "free InMe2(dmp)'s C bonded to 2 H and 2 C", "eV": {"r²SCAN": -1.24, "RPBE": -1.42, "PBEsol": -1.26}, "initial-state_part_in_r²SCAN_eV": 0.94, "final-state_part_in_r²SCAN_eV": -2.18}], "in_r²SCAN": {"bader_charge_without_and_with_the_hole_e": [0.07, -1.07], "species'_gain_of_bader_electrons_with_the_hole": 0.51, "correction_for_the_hole's_images_already_included_eV": -0.05}}, {"line": "Cu 2p3/2", "atom": "Cu8", "which_is": "surface Cu bonded to 9 Cu, and to In of the species", "atoms_like_it_with_itself": 3, "bond_lengths_ang": {"Cu": "2.49 to 2.54", "species In": [2.82]}, "height_over_the_clean_face's_outermost_heavy_atom_ang": 0.0, "binding_energy_eV": {"r²SCAN": 932.66, "RPBE": 932.66, "PBEsol": 932.64}, "shifts": [{"from": "the substrate's own line", "eV": {"r²SCAN": -0.14, "RPBE": -0.15, "PBEsol": -0.17}, "initial-state_part_in_r²SCAN_eV": -0.19, "final-state_part_in_r²SCAN_eV": 0.05}], "in_r²SCAN": {"bader_charge_without_and_with_the_hole_e": [-0.05, 0.45], "range_of_the_like_atoms'_initial-state_shifts_from_this_one_eV": [-0.08, 0.04], "correction_for_the_hole's_images_already_included_eV": 0.0}}, {"line": "Cu 2p3/2", "atom": "Cu9", "which_is": "surface Cu bonded to 9 Cu, and to N of the species", "atoms_like_it_with_itself": 1, "bond_lengths_ang": {"Cu": "2.54 to 2.67", "species N": [2.2]}, "height_over_the_clean_face's_outermost_heavy_atom_ang": 0.2, "binding_energy_eV": {"r²SCAN": 932.42, "RPBE": 932.42, "PBEsol": 932.41}, "shifts": [{"from": "the substrate's own line", "eV": {"r²SCAN": -0.38, "RPBE": -0.39, "PBEsol": -0.4}, "initial-state_part_in_r²SCAN_eV": -0.35, "final-state_part_in_r²SCAN_eV": -0.03}], "in_r²SCAN": {"bader_charge_without_and_with_the_hole_e": [0.16, 0.66], "correction_for_the_hole's_images_already_included_eV": 0.0}}], "agreement_of_the_functionals": {"shifts_whose_sign_they_agree_on": 9, "shifts_whose_sign_they_disagree_on": 0, "their_mean_span": "0.15 eV, or 15% of the shifts' mean size"}, "clean_face's_top_atoms'_binding_energies_in_r²SCAN_eV": ["Cu bonded to 9 Cu, 0.0 Å deep: 932.48", "Cu bonded to 12 Cu, 2.0 Å deep: 932.77"], "structure": {"about": "In Å, with z along the outward normal. The atoms with lines are numbered, and the rest of the species and the slab's nearest atoms follow.", "cell_ang": [[10.07, 0.0, 0.0], [-5.035, 8.721, 0.0], [0.0, 0.0, 21.0]], "atoms": ["In1 0.00 0.00 0.00", "N2 5.18 -1.73 0.00", "C3 6.59 -1.57 0.39", "C4 -0.21 -2.15 0.59", "C5 4.41 -0.61 0.62", "C6 2.09 0.48 0.63", "C7 2.91 -0.79 0.53", "Cu8 1.29 0.57 -2.45", "Cu9 5.07 -1.64 -2.19", "H -0.60 -2.13 1.62", "H 0.77 -2.62 0.59", "H -0.87 -2.76 -0.02", "C -1.49 1.44 0.77", "H -2.39 1.54 0.16", "H -1.77 1.14 1.78", "H -1.00 2.42 0.82", "C 4.72 -3.02 0.54", "H 2.54 1.29 0.03", "H 2.02 0.84 1.66", "H 2.58 -1.51 1.28", "H 2.71 -1.29 -0.45", "H 4.72 0.31 0.10", "H 4.72 -0.51 1.67", "H 7.18 -2.36 -0.07", "H 6.70 -1.63 1.48", "H 6.96 -0.60 0.05", "H 4.75 -3.02 1.63", "H 5.38 -3.81 0.17", "H 3.70 -3.24 0.20", "Cu 2.54 -1.63 -2.46", "Cu 0.04 1.28 -4.49", "Cu 2.56 1.27 -4.48", "Cu 0.03 2.74 -2.45", "Cu 1.31 -0.90 -4.48", "Cu 2.56 2.74 -2.45", "Cu 0.03 -1.61 -2.41", "Cu -1.23 0.56 -2.45", "Cu 3.80 -3.83 -2.47", "Cu 6.34 -3.83 -2.47", "Cu 3.82 0.58 -2.48", "Cu 7.60 -1.63 -2.49", "Cu 6.32 0.57 -2.48", "Cu 5.08 -3.06 -4.44", "Cu 3.84 -0.92 -4.44", "Cu 6.31 -0.92 -4.44", "Cu 3.81 4.91 -2.46", "Cu 2.54 -5.98 -2.45", "Cu 1.29 -3.81 -2.45", "Cu 6.34 -5.27 -4.49", "Cu 5.07 2.74 -2.45", "Cu 8.86 -0.90 -4.49"]}, "run_times": ["the ground state of a slab in VASP, in PBEsol and then RPBE and then r²SCAN (91 atoms): 2,323 s on 16 vCPUs (AMD EPYC).", "a core hole of a slab in VASP, in PBEsol and then RPBE and then r²SCAN, 9 runs (91 atoms): 1,683 to 6,042 s each on 16 vCPUs (AMD EPYC, Intel Xeon)."]}